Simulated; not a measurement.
{"formula": "Tl3Pb2PaS6", "space_group": "C2/m", "property": "effective masses", "method": {"name": "r²SCAN+rVV10 without spin–orbit coupling or phonons, as the bare bands' conductivity masses, averaged over each edge's carriers at 300 K", "program": "The DFT code and BoltzTraP2 26.3.1"}, "notes": ["A carrier's mass is the harmonic mean over directions.", "The distance to the next band is the least at one k-point, among the states within 0.1 eV of the edge.", "A density-of-states mass gives the effective density of states at 300 K, and can lie under the conductivity mass where a band isn't parabolic.", "In reality an actinide's 5f bands are much changed by spin–orbit coupling and by correlation, which are left out, so the figures for any edge that is made of them are only a rough guide.", "Coordinates of k are in the reciprocal axes of the conventional cell.", "The remaining notes are on the crystal's structure and ground state.", "Few compounds of Pa have been made, so a missing competing phase is likelier than usual.", "With spin–orbit coupling a gap in r²SCAN+rVV10 is usually too narrow, so it needn't be nearer the real one than the gap without."], "caution": "Some of these results are doubtful; see the notes after them.", "structure": {"cell": {"a": 7.283, "b": 12.466, "c": 7.633, "beta": 107.9}, "sites": [["Tl", "2a", 0, 0, 0], ["Tl", "4g", 0, 0.328, 0], ["Pb", "4h", 0, 0.1661, 0.5], ["Pa", "2d", 0, 0.5, 0.5], ["S", "4i", 0.2727, 0, 0.7174], ["S", "8j", 0.2187, 0.3488, 0.7056]], "relaxed_in": "r²SCAN+rVV10", "starting_structure": "a calculated one from the Alexandria database"}, "values": {"electron_mass_mₑ": 23, "electron_masses_by_direction_mₑ": {"at 8° from [101]": 12, "at 5° from [10−1]": 40, "along b": 41}, "electron_density_of_states_mass_mₑ": 11, "effective_density_of_conduction_states_at_300_K_per_cm3": 8.7e+20, "conduction_bottom_at": "zone-boundary point k = (0.5, 0.5, −0.5)", "distance_to_the_next_conduction_band_eV": 0.1, "hole_mass_mₑ": 1.1, "hole_masses_by_direction_mₑ": {"along [101]": 0.84, "along b": 1.1, "at 3° from [10−1]": 1.6}, "hole_density_of_states_mass_mₑ": 1.4, "effective_density_of_valence_states_at_300_K_per_cm3": 4e+19, "valence_top_at": "zone-boundary point k = (0, 0, 0.5)", "distance_to_the_next_valence_band_eV": 0.06}, "ground_state": {"method": "r²SCAN+rVV10", "program": "dft", "energy_above_hull_meV_per_atom": 0, "magnetic_order": "none"}, "notes_on_the_results": {"notes": ["The remaining notes are on the crystal's structure and ground state.", "Spin–orbit coupling narrows the gap in r²SCAN+rVV10 little, if at all. In our tests on such compounds of Pb, Bi or Po, that gap was typically 20 to 30% narrower than HSE06's, which may itself be too wide."], "on_the_method": {"known_error": "We have no test on bands as narrow as its electrons', whose masses depend strongly on the functional, and whose real carriers often hop as small polarons."}}, "run_times": {"this_property": ["r²SCAN+rVV10 single point with band energies, 5 runs (12 atoms, 30 k-points): from 11 s (bands at 55 k-points) to 50 s (bands at 320 k-points) on 16 vCPUs, summing to 2.7 min.", "r²SCAN+rVV10 single point with band energies (12 atoms, 30 k-points, bands at 8 k-points): 13 s on 4 vCPUs (Intel Xeon).", "BoltzTraP2, band interpolation and Boltzmann transport (12 atoms, 8 bands, 582 irreducible k-points): 25 s on 4 vCPUs (Intel Xeon).", "Together these used 45 vCPU-minutes."]}}